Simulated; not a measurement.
{"series": "ZrO2, in a cell of 32 formula units, as a film at +1% strain", "what_changes": "the film's plane", "about": "These values are gathered from the members' own records, and the series may have further members that aren't given here. A pair of members is compared in the methods that have both. The methods disagree on it if two put it in opposite orders, each by more than any stated margin, and it's otherwise too close to tell if one is within that margin. Signs are counted likewise. A percentage is null where the mean size is within the margin. Agreement between methods doesn't show that they're right.", "quantities": [{"quantity": "the monoclinic (P2₁/c) phase's energy over that of the polar phase in the film's named orientation, in meV per formula unit", "methods_and_checks": ["DFT, from structures that the learned potential PET-MAD proposed. Each semilocal functional has its own relaxations, and any other method is a single point on those of r²SCAN+rVV10. A film is a bulk cell, strained from its own composition's stress-free polar phase. This phase takes its lowest orientation on that plane in r²SCAN+rVV10, while the polar one that it's set against isn't turned. The other methods mostly keep that orientation, which needn't be their lowest. The nearest checks against measurements follow, for r²SCAN+rVV10. The tetragonal phase's energy over the monoclinic's at 0 K, against the heats of that change in hot HfO2 and ZrO2: 28% too high on 2 values (mark 30%); the change is 98% off. This missed our marks. Whether the dopants with which one lab found a high remanent polarisation (Y, La, Sr, Ba, Nd, Sm and Er) favour polar over monoclinic HfO2, at 6.25%, more than those with a low one (Al, Ga, In, Mg, Co and Ni): 42 of 42 pairs go the right way. This met our marks. The order within either group wasn't tested. Which way HfO2's phases move with more Y, Sr, Ba, Mg or Ce, against experiment: 5 of 6 go the right way. This met our marks. The wrong one is Mg's."], "members": [{"member": "(001)", "r²SCAN+rVV10": -33.9, "r²SCAN": -46.0, "PBEsol": -51.8, "LDA": -41.2, "HSE06": -57.0, "RPA@r²SCAN": -39.3}, {"member": "(111)", "r²SCAN+rVV10": 20.3, "r²SCAN": 18.9, "PBEsol": 13.7, "LDA": 19.1, "HSE06": 21.2}, {"member": "(011)", "note": "Its own record lists a doubt. The cell that is listed as the monoclinic phase is strongly distorted, and lies 25% of the way to another variant of itself.", "r²SCAN": 59.7, "PBEsol": 54.8, "LDA": 55.6, "HSE06": 55.5}, {"member": "(101)", "r²SCAN+rVV10": 76.6, "r²SCAN": 74.4, "PBEsol": 67.2, "LDA": 75.4, "HSE06": 77.1}]}, {"quantity": "the tetragonal (P4₂/nmc) phase's energy over that of the polar phase in the film's named orientation, in meV per formula unit", "methods_and_checks": ["DFT, from structures that the learned potential PET-MAD proposed. Each semilocal functional has its own relaxations, and any other method is a single point on those of r²SCAN+rVV10. A film is a bulk cell, strained from its own composition's stress-free polar phase. This phase takes its lowest orientation on that plane in r²SCAN+rVV10, while the polar one that it's set against isn't turned. The other methods mostly keep that orientation, which needn't be their lowest. The nearest checks against measurements follow, for r²SCAN+rVV10. The tetragonal phase's energy over the monoclinic's at 0 K, against the heats of that change in hot HfO2 and ZrO2: 28% too high on 2 values (mark 30%); the change is 98% off. This missed our marks. Whether the dopants with which one lab found a high remanent polarisation (Y, La, Sr, Ba, Nd, Sm and Er) favour polar over monoclinic HfO2, at 6.25%, more than those with a low one (Al, Ga, In, Mg, Co and Ni): 42 of 42 pairs go the right way. This met our marks. The order within either group wasn't tested. Which way HfO2's phases move with more Y, Sr, Ba, Mg or Ce, against experiment: 5 of 6 go the right way. This met our marks. The wrong one is Mg's."], "members": [{"member": "(001)", "r²SCAN+rVV10": 36.4, "r²SCAN": 36.9, "PBEsol": 38.1, "LDA": 32.8, "HSE06": 40.4, "RPA@r²SCAN": 41.8}, {"member": "(111)", "r²SCAN+rVV10": 26.2, "r²SCAN": 28.8, "PBEsol": 25.9, "LDA": 13.7, "HSE06": 30.7}, {"member": "(011)", "r²SCAN+rVV10": 38.0, "r²SCAN": 38.5, "PBEsol": 39.4, "LDA": 33.6, "HSE06": 42.1}, {"member": "(101)", "r²SCAN+rVV10": 24.3, "r²SCAN": 27.1, "PBEsol": 24.0, "LDA": 11.1, "HSE06": 28.8}], "agreement": {"margin": 2.0, "all methods": {"on_each_member's_sign": {"agree": 4, "disagree": 0}, "on_each_pair's_order": {"agree": 4, "disagree": 0, "too_close_to_tell": 2}}, "r²SCAN against r²SCAN+rVV10": {"on_each_member's_sign": {"agree": 4, "disagree": 0}, "on_each_pair's_order": {"agree": 4, "disagree": 0, "too_close_to_tell": 2}, "mean_difference": 1.6, "mean_absolute_difference_as_percent_of_the_mean_size": 5.1, "mean_absolute_difference_in_changes_between_members_as_percent_of_their_mean_size": 17.5}, "PBEsol against r²SCAN+rVV10": {"on_each_member's_sign": {"agree": 4, "disagree": 0}, "on_each_pair's_order": {"agree": 4, "disagree": 0, "too_close_to_tell": 2}, "mean_difference": 0.625, "mean_absolute_difference_as_percent_of_the_mean_size": 3.0, "mean_absolute_difference_in_changes_between_members_as_percent_of_their_mean_size": 15.0}, "LDA against r²SCAN+rVV10": {"on_each_member's_sign": {"agree": 4, "disagree": 0}, "on_each_pair's_order": {"agree": 4, "disagree": 0, "too_close_to_tell": 2}, "mean_difference": -8.43, "mean_absolute_difference_as_percent_of_the_mean_size": 27.0, "mean_absolute_difference_in_changes_between_members_as_percent_of_their_mean_size": 71.9}, "HSE06 against r²SCAN+rVV10": {"on_each_member's_sign": {"agree": 4, "disagree": 0}, "on_each_pair's_order": {"agree": 4, "disagree": 0, "too_close_to_tell": 2}, "mean_difference": 4.28, "mean_absolute_difference_as_percent_of_the_mean_size": 13.7, "mean_absolute_difference_in_changes_between_members_as_percent_of_their_mean_size": 3.7}}}, {"quantity": "the best-oriented polar phase's energy over that of the polar phase in the film's named orientation, in meV per formula unit", "methods_and_checks": ["DFT, from structures that the learned potential PET-MAD proposed. Each semilocal functional has its own relaxations, and any other method is a single point on those of r²SCAN+rVV10. A film is a bulk cell, strained from its own composition's stress-free polar phase. This phase takes its lowest orientation on that plane in r²SCAN+rVV10, while the polar one that it's set against isn't turned. The other methods mostly keep that orientation, which needn't be their lowest. The nearest checks against measurements follow, for r²SCAN+rVV10. The tetragonal phase's energy over the monoclinic's at 0 K, against the heats of that change in hot HfO2 and ZrO2: 28% too high on 2 values (mark 30%); the change is 98% off. This missed our marks. Whether the dopants with which one lab found a high remanent polarisation (Y, La, Sr, Ba, Nd, Sm and Er) favour polar over monoclinic HfO2, at 6.25%, more than those with a low one (Al, Ga, In, Mg, Co and Ni): 42 of 42 pairs go the right way. This met our marks. The order within either group wasn't tested. Which way HfO2's phases move with more Y, Sr, Ba, Mg or Ce, against experiment: 5 of 6 go the right way. This met our marks. The wrong one is Mg's."], "members": [{"member": "(001)", "r²SCAN+rVV10": -4.3, "r²SCAN": -4.4, "PBEsol": -3.9, "LDA": -3.5, "HSE06": -5.0, "RPA@r²SCAN": -6.3}, {"member": "(111)", "r²SCAN+rVV10": 0.0, "r²SCAN": 0.0, "PBEsol": 0.0, "LDA": 0.0, "HSE06": 0.0}, {"member": "(011)", "r²SCAN+rVV10": 0.0, "r²SCAN": 0.0, "PBEsol": 0.0, "LDA": 0.0, "HSE06": 0.0}, {"member": "(101)", "r²SCAN+rVV10": -0.4, "r²SCAN": -0.4, "PBEsol": -0.2, "LDA": 0.0, "HSE06": -0.6}], "agreement": {"margin": 2.0, "all methods": {"on_each_member's_sign": {"agree": 1, "disagree": 0, "too_close_to_tell": 3}, "on_each_pair's_order": {"agree": 3, "disagree": 0, "too_close_to_tell": 3}}, "r²SCAN against r²SCAN+rVV10": {"on_each_member's_sign": {"agree": 1, "disagree": 0, "too_close_to_tell": 3}, "on_each_pair's_order": {"agree": 3, "disagree": 0, "too_close_to_tell": 3}, "mean_difference": -0.025, "mean_absolute_difference_as_percent_of_the_mean_size": null, "mean_absolute_difference_in_changes_between_members_as_percent_of_their_mean_size": 2.3}, "PBEsol against r²SCAN+rVV10": {"on_each_member's_sign": {"agree": 1, "disagree": 0, "too_close_to_tell": 3}, "on_each_pair's_order": {"agree": 3, "disagree": 0, "too_close_to_tell": 3}, "mean_difference": 0.15, "mean_absolute_difference_as_percent_of_the_mean_size": null, "mean_absolute_difference_in_changes_between_members_as_percent_of_their_mean_size": 10.5}, "LDA against r²SCAN+rVV10": {"on_each_member's_sign": {"agree": 1, "disagree": 0, "too_close_to_tell": 3}, "on_each_pair's_order": {"agree": 3, "disagree": 0, "too_close_to_tell": 3}, "mean_difference": 0.3, "mean_absolute_difference_as_percent_of_the_mean_size": null, "mean_absolute_difference_in_changes_between_members_as_percent_of_their_mean_size": 21.1}, "HSE06 against r²SCAN+rVV10": {"on_each_member's_sign": {"agree": 1, "disagree": 0, "too_close_to_tell": 3}, "on_each_pair's_order": {"agree": 3, "disagree": 0, "too_close_to_tell": 3}, "mean_difference": -0.225, "mean_absolute_difference_as_percent_of_the_mean_size": null, "mean_absolute_difference_in_changes_between_members_as_percent_of_their_mean_size": 17.3}}}, {"quantity": "the polar phase's gap, in eV", "methods_and_checks": ["DFT, from structures that the learned potential PET-MAD proposed. Each semilocal functional has its own relaxations, and any other method is a single point on those of r²SCAN+rVV10. A film is a bulk cell, strained from its own composition's stress-free polar phase. The gap counts a defect's level. The nearest checks against measurements follow. The HSE06 gap, against a film of Hf0.5Zr0.5O2: 6% too high on 1 value (mark 10%). This met our marks."], "members": [{"member": "(001)", "r²SCAN+rVV10": 4.4, "r²SCAN": 4.41, "PBEsol": 3.87, "LDA": 3.89, "HSE06": 5.52, "G₀W₀@r²SCAN": 5.74}, {"member": "(111)", "r²SCAN+rVV10": 4.38, "r²SCAN": 4.39, "PBEsol": 3.85, "LDA": 3.88, "HSE06": 5.5}, {"member": "(011)", "r²SCAN+rVV10": 4.37, "r²SCAN": 4.38, "PBEsol": 3.84, "LDA": 3.86, "HSE06": 5.49}, {"member": "(101)", "r²SCAN+rVV10": 4.4, "r²SCAN": 4.41, "PBEsol": 3.88, "LDA": 3.9, "HSE06": 5.52}], "agreement": {"margin": 0.03, "all methods": {"on_each_member's_sign": {"agree": 4, "disagree": 0}, "on_each_pair's_order": {"agree": 0, "disagree": 0, "too_close_to_tell": 6}}, "r²SCAN against r²SCAN+rVV10": {"on_each_member's_sign": {"agree": 4, "disagree": 0}, "on_each_pair's_order": {"agree": 0, "disagree": 0, "too_close_to_tell": 6}, "mean_difference": 0.01, "mean_absolute_difference_as_percent_of_the_mean_size": 0.2, "mean_absolute_difference_in_changes_between_members_as_percent_of_their_mean_size": null}, "PBEsol against r²SCAN+rVV10": {"on_each_member's_sign": {"agree": 4, "disagree": 0}, "on_each_pair's_order": {"agree": 0, "disagree": 0, "too_close_to_tell": 6}, "mean_difference": -0.528, "mean_absolute_difference_as_percent_of_the_mean_size": 12.0, "mean_absolute_difference_in_changes_between_members_as_percent_of_their_mean_size": null}, "LDA against r²SCAN+rVV10": {"on_each_member's_sign": {"agree": 4, "disagree": 0}, "on_each_pair's_order": {"agree": 0, "disagree": 0, "too_close_to_tell": 6}, "mean_difference": -0.505, "mean_absolute_difference_as_percent_of_the_mean_size": 11.5, "mean_absolute_difference_in_changes_between_members_as_percent_of_their_mean_size": null}, "HSE06 against r²SCAN+rVV10": {"on_each_member's_sign": {"agree": 4, "disagree": 0}, "on_each_pair's_order": {"agree": 0, "disagree": 0, "too_close_to_tell": 6}, "mean_difference": 1.12, "mean_absolute_difference_as_percent_of_the_mean_size": 25.5, "mean_absolute_difference_in_changes_between_members_as_percent_of_their_mean_size": null}}}, {"quantity": "the barrier to uniform reversal by the tetragonal structure, in meV per formula unit", "methods_and_checks": ["DFT, from structures that the learned potential PET-MAD proposed. Each semilocal functional has its own relaxations, and any other method is a single point on those of r²SCAN+rVV10. A film is a bulk cell, strained from its own composition's stress-free polar phase. A barrier is its top over the starting state, so it leaves out the larger climb from any lower structure on the way. Barriers have no measured values. The nearest checks against measurements follow, for r²SCAN+rVV10. The steepest slope of a uniform reversal's energy against its polarisation, on the route where it's least, against the coercive fields along c of (111) HfO2 films with Ce, Y or Zr: 7.7 times as large on 5 values (mark 50%). This missed our marks. Films switch by nuclei and moving walls."], "members": [{"member": "(001)", "r²SCAN+rVV10": 42.6, "r²SCAN": 40.5, "PBEsol": 43.6, "LDA": 44.0, "HSE06": 41.8, "RPA@r²SCAN": 48.2}, {"member": "(111)", "r²SCAN+rVV10": 38.5, "r²SCAN": 36.9, "PBEsol": 38.2, "LDA": 36.3, "HSE06": 37.4}, {"member": "(011)", "r²SCAN+rVV10": 44.1, "r²SCAN": 42.2, "PBEsol": 45.0, "LDA": 45.1, "HSE06": 43.6}, {"member": "(101)", "r²SCAN+rVV10": 37.0, "r²SCAN": 35.6, "PBEsol": 36.6, "LDA": 34.5, "HSE06": 35.7}], "agreement": {"margin": 2.0, "all methods": {"on_each_member's_sign": {"agree": 4, "disagree": 0}, "on_each_pair's_order": {"agree": 4, "disagree": 0, "too_close_to_tell": 2}}, "r²SCAN against r²SCAN+rVV10": {"on_each_member's_sign": {"agree": 4, "disagree": 0}, "on_each_pair's_order": {"agree": 4, "disagree": 0, "too_close_to_tell": 2}, "mean_difference": -1.75, "mean_absolute_difference_as_percent_of_the_mean_size": 4.3, "mean_absolute_difference_in_changes_between_members_as_percent_of_their_mean_size": 9.4}, "PBEsol against r²SCAN+rVV10": {"on_each_member's_sign": {"agree": 4, "disagree": 0}, "on_each_pair's_order": {"agree": 4, "disagree": 0, "too_close_to_tell": 2}, "mean_difference": 0.3, "mean_absolute_difference_as_percent_of_the_mean_size": 1.6, "mean_absolute_difference_in_changes_between_members_as_percent_of_their_mean_size": 21.3}, "LDA against r²SCAN+rVV10": {"on_each_member's_sign": {"agree": 4, "disagree": 0}, "on_each_pair's_order": {"agree": 4, "disagree": 0, "too_close_to_tell": 2}, "mean_difference": -0.575, "mean_absolute_difference_as_percent_of_the_mean_size": 4.4, "mean_absolute_difference_in_changes_between_members_as_percent_of_their_mean_size": 58.7}, "HSE06 against r²SCAN+rVV10": {"on_each_member's_sign": {"agree": 4, "disagree": 0}, "on_each_pair's_order": {"agree": 4, "disagree": 0, "too_close_to_tell": 2}, "mean_difference": -0.925, "mean_absolute_difference_as_percent_of_the_mean_size": 2.3, "mean_absolute_difference_in_changes_between_members_as_percent_of_their_mean_size": 10.6}}}, {"quantity": "the barrier to uniform reversal across the cation planes, in meV per formula unit", "methods_and_checks": ["DFT, from structures that the learned potential PET-MAD proposed. Each semilocal functional has its own relaxations, and any other method is a single point on those of r²SCAN+rVV10. A film is a bulk cell, strained from its own composition's stress-free polar phase. A barrier is its top over the starting state, so it leaves out the larger climb from any lower structure on the way. Barriers have no measured values. The nearest checks against measurements follow, for r²SCAN+rVV10. The steepest slope of a uniform reversal's energy against its polarisation, on the route where it's least, against the coercive fields along c of (111) HfO2 films with Ce, Y or Zr: 7.7 times as large on 5 values (mark 50%). This missed our marks. Films switch by nuclei and moving walls."], "members": [{"member": "(001)", "r²SCAN+rVV10": 133.8, "r²SCAN": 150.5, "PBEsol": 138.4, "LDA": 129.6, "HSE06": 172.7, "RPA@r²SCAN": 145.6}, {"member": "(111)", "r²SCAN+rVV10": 141.1, "r²SCAN": 153.2, "PBEsol": 145.4, "LDA": 145.5, "HSE06": 174.1}, {"member": "(011)", "r²SCAN+rVV10": 132.6, "r²SCAN": 145.4, "PBEsol": 137.2, "LDA": 135.4, "HSE06": 166.0}, {"member": "(101)", "r²SCAN+rVV10": 148.9, "r²SCAN": 161.6, "PBEsol": 153.3, "LDA": 151.5, "HSE06": 183.4}], "agreement": {"margin": 2.0, "all methods": {"on_each_member's_sign": {"agree": 4, "disagree": 0}, "on_each_pair's_order": {"agree": 4, "disagree": 1, "too_close_to_tell": 1}}, "r²SCAN against r²SCAN+rVV10": {"on_each_member's_sign": {"agree": 4, "disagree": 0}, "on_each_pair's_order": {"agree": 5, "disagree": 0, "too_close_to_tell": 1}, "mean_difference": 13.6, "mean_absolute_difference_as_percent_of_the_mean_size": 9.8, "mean_absolute_difference_in_changes_between_members_as_percent_of_their_mean_size": 24.7}, "PBEsol against r²SCAN+rVV10": {"on_each_member's_sign": {"agree": 4, "disagree": 0}, "on_each_pair's_order": {"agree": 5, "disagree": 0, "too_close_to_tell": 1}, "mean_difference": 4.48, "mean_absolute_difference_as_percent_of_the_mean_size": 3.2, "mean_absolute_difference_in_changes_between_members_as_percent_of_their_mean_size": 2.0}, "LDA against r²SCAN+rVV10": {"on_each_member's_sign": {"agree": 4, "disagree": 0}, "on_each_pair's_order": {"agree": 5, "disagree": 0, "too_close_to_tell": 1}, "mean_difference": 1.4, "mean_absolute_difference_as_percent_of_the_mean_size": 2.5, "mean_absolute_difference_in_changes_between_members_as_percent_of_their_mean_size": 46.3}, "HSE06 against r²SCAN+rVV10": {"on_each_member's_sign": {"agree": 4, "disagree": 0}, "on_each_pair's_order": {"agree": 4, "disagree": 0, "too_close_to_tell": 2}, "mean_difference": 34.9, "mean_absolute_difference_as_percent_of_the_mean_size": 25.1, "mean_absolute_difference_in_changes_between_members_as_percent_of_their_mean_size": 33.5}}}, {"quantity": "the barrier on the lowest free path found, in meV per formula unit", "methods_and_checks": ["DFT, from structures that the learned potential PET-MAD proposed. Each semilocal functional has its own relaxations, and any other method is a single point on those of r²SCAN+rVV10. A film is a bulk cell, strained from its own composition's stress-free polar phase. A barrier is its top over the starting state, so it leaves out the larger climb from any lower structure on the way. On a free path the rows of atoms needn't reverse in step, so its barrier depends on the cell's size. The main method is r²SCAN+rVV10. The other methods have only the saddle that is highest in the main one. Barriers have no measured values. The nearest checks against measurements follow, for r²SCAN+rVV10. The steepest slope of a uniform reversal's energy against its polarisation, on the route where it's least, against the coercive fields along c of (111) HfO2 films with Ce, Y or Zr: 7.7 times as large on 5 values (mark 50%). This missed our marks. Films switch by nuclei and moving walls."], "members": [{"member": "(001)", "r²SCAN+rVV10": 36.3, "r²SCAN": 38.1, "PBEsol": 32.8, "LDA": 33.9, "HSE06": 41.4}, {"member": "(111)", "note": "Its own record lists a doubt. r²SCAN+rVV10 found no saddle near the free path's top, which was only relaxed across PET-MAD's path, and wasn't relaxed in other functionals. The free path's top lies at 1.76 eV a cell in PET-MAD and 0.97 in r²SCAN+rVV10, where an atom has moved 0.74 Å from the path. So the search is a poor guide here, and it wasn't tested that this saddle still joins the two states.", "HSE06": 38.8}, {"member": "(011)", "note": "Its own record lists a doubt. r²SCAN+rVV10 found no saddle near the free path's top, which was only relaxed across PET-MAD's path, and wasn't relaxed in other functionals. The free path's top lies at 1.73 eV a cell in PET-MAD and 0.43 in r²SCAN+rVV10, where an atom has moved 0.68 Å from the path. So the search is a poor guide here, and it wasn't tested that this saddle still joins the two states.", "r²SCAN+rVV10": 13.4, "HSE06": 16.1}, {"member": "(101)", "note": "Its rows are in step at its top.", "r²SCAN+rVV10": 36.8, "r²SCAN": 35.5, "PBEsol": 36.4, "LDA": 34.2, "HSE06": 35.3}]}, {"quantity": "the polarisation that reverses by the tetragonal structure, in μC/cm²", "methods_and_checks": ["DFT, from structures that the learned potential PET-MAD proposed. Each semilocal functional has its own relaxations, and any other method is a single point on those of r²SCAN+rVV10. A film is a bulk cell, strained from its own composition's stress-free polar phase. The nearest checks against measurements follow, for r²SCAN+rVV10. The polarisation by the tetragonal route, against spontaneous ones inferred from Y-doped HfO2 films: 12% off on 3 values (mark 20%). This met our marks. That polarisation, against √3 times the remanent one of (111) HfO2 films with Ce, Y or Zr: 2.1 times as large on 5 values (mark 20%); the changes are 46% off; 2 of 2 go the right way. This missed our marks. A remanent value counts only the part of a film that is polar and switches."], "members": [{"member": "(001)", "r²SCAN+rVV10": 49.9, "r²SCAN": 47.6, "PBEsol": 50.8, "LDA": 53.4}, {"member": "(111)", "r²SCAN+rVV10": 51.0, "r²SCAN": 48.8, "PBEsol": 51.9, "LDA": 54.1}, {"member": "(011)", "r²SCAN+rVV10": 51.0, "r²SCAN": 48.7, "PBEsol": 51.9, "LDA": 54.4}, {"member": "(101)", "r²SCAN+rVV10": 51.0, "r²SCAN": 48.7, "PBEsol": 51.7, "LDA": 53.8}], "agreement": {"margin": 0.3, "all methods": {"on_each_member's_sign": {"agree": 4, "disagree": 0}, "on_each_pair's_order": {"agree": 3, "disagree": 0, "too_close_to_tell": 3}}, "r²SCAN against r²SCAN+rVV10": {"on_each_member's_sign": {"agree": 4, "disagree": 0}, "on_each_pair's_order": {"agree": 3, "disagree": 0, "too_close_to_tell": 3}, "mean_difference": -2.27, "mean_absolute_difference_as_percent_of_the_mean_size": 4.5, "mean_absolute_difference_in_changes_between_members_as_percent_of_their_mean_size": 9.1}, "PBEsol against r²SCAN+rVV10": {"on_each_member's_sign": {"agree": 4, "disagree": 0}, "on_each_pair's_order": {"agree": 3, "disagree": 0, "too_close_to_tell": 3}, "mean_difference": 0.85, "mean_absolute_difference_as_percent_of_the_mean_size": 1.7, "mean_absolute_difference_in_changes_between_members_as_percent_of_their_mean_size": 18.2}, "LDA against r²SCAN+rVV10": {"on_each_member's_sign": {"agree": 4, "disagree": 0}, "on_each_pair's_order": {"agree": 3, "disagree": 0, "too_close_to_tell": 3}, "mean_difference": 3.2, "mean_absolute_difference_as_percent_of_the_mean_size": 6.3, "mean_absolute_difference_in_changes_between_members_as_percent_of_their_mean_size": 72.7}}}, {"quantity": "the polarisation that reverses across the cation planes, in μC/cm²", "methods_and_checks": ["DFT, from structures that the learned potential PET-MAD proposed. Each semilocal functional has its own relaxations, and any other method is a single point on those of r²SCAN+rVV10. A film is a bulk cell, strained from its own composition's stress-free polar phase. The nearest checks against measurements follow, for r²SCAN+rVV10. The polarisation by the tetragonal route, against spontaneous ones inferred from Y-doped HfO2 films: 12% off on 3 values (mark 20%). This met our marks. That polarisation, against √3 times the remanent one of (111) HfO2 films with Ce, Y or Zr: 2.1 times as large on 5 values (mark 20%); the changes are 46% off; 2 of 2 go the right way. This missed our marks. A remanent value counts only the part of a film that is polar and switches."], "members": [{"member": "(001)", "r²SCAN+rVV10": 67.9, "r²SCAN": 69.6, "PBEsol": 67.5, "LDA": 66.7}, {"member": "(111)", "r²SCAN+rVV10": 68.1, "r²SCAN": 69.7, "PBEsol": 67.8, "LDA": 67.5}, {"member": "(011)", "r²SCAN+rVV10": 67.9, "r²SCAN": 69.6, "PBEsol": 67.6, "LDA": 67.0}, {"member": "(101)", "r²SCAN+rVV10": 67.9, "r²SCAN": 69.5, "PBEsol": 67.7, "LDA": 67.5}], "agreement": {"margin": 0.3, "all methods": {"on_each_member's_sign": {"agree": 4, "disagree": 0}, "on_each_pair's_order": {"agree": 0, "disagree": 0, "too_close_to_tell": 6}}, "r²SCAN against r²SCAN+rVV10": {"on_each_member's_sign": {"agree": 4, "disagree": 0}, "on_each_pair's_order": {"agree": 0, "disagree": 0, "too_close_to_tell": 6}, "mean_difference": 1.65, "mean_absolute_difference_as_percent_of_the_mean_size": 2.4, "mean_absolute_difference_in_changes_between_members_as_percent_of_their_mean_size": null}, "PBEsol against r²SCAN+rVV10": {"on_each_member's_sign": {"agree": 4, "disagree": 0}, "on_each_pair's_order": {"agree": 0, "disagree": 0, "too_close_to_tell": 6}, "mean_difference": -0.3, "mean_absolute_difference_as_percent_of_the_mean_size": 0.4, "mean_absolute_difference_in_changes_between_members_as_percent_of_their_mean_size": null}, "LDA against r²SCAN+rVV10": {"on_each_member's_sign": {"agree": 4, "disagree": 0}, "on_each_pair's_order": {"agree": 0, "disagree": 0, "too_close_to_tell": 6}, "mean_difference": -0.775, "mean_absolute_difference_as_percent_of_the_mean_size": 1.1, "mean_absolute_difference_in_changes_between_members_as_percent_of_their_mean_size": null}}}]}